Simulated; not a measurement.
{"formula": "KAuTe2", "space_group": "P4/mbm", "property": "electric field gradients and quadrupole couplings", "method": {"name": "r²SCAN+rVV10", "program": "our DFT code", "known_error": "These runs use's own PAW data, which differ from the ground state's."}, "notes": ["The gradients are for atoms at rest. Vzz is the tensor's principal value of largest size. A coupling is the size of eQVzz/h, for the isotope's tabulated quadrupole moment Q (Stone, IAEA, INDC(NDS)-0833, 2021).", "Spin–orbit coupling is left out, which can move the gradients at and beside Au and Te. In our tests it moved some heavy elements' by next to nothing, and Bi's in Bi₂Se₃ by over half.", "The remaining notes are on the crystal's structure and ground state.", "Without spin–orbit coupling, a narrow gap in r²SCAN+rVV10 of a compound of Sb, Te, Hg or Tl can be too wide as well as too narrow."], "structure": {"cell": {"a": 8.104, "c": 3.979}, "sites": [["K", "2a", 0, 0, 0], ["Au", "2d", 0, 0.5, 0], ["Te", "4h", 0.1553, 0.6553, 0.5]], "relaxed_in": "r²SCAN+rVV10", "starting_structure": "a calculated one from the Alexandria database"}, "values": {"sites": {"K": {"Vzz_1e21_V_per_m2": 0.08, "asymmetry": 0.0, "isotope": "39K", "quadrupole_coupling_size_MHz": 0.117, "highest_NQR_line_MHz": 0.059}, "Au": {"Vzz_1e21_V_per_m2": 26.5, "asymmetry": 0.29, "Vzz_axis": "at right angles to c", "isotope": "197Au", "quadrupole_coupling_size_MHz": 351, "highest_NQR_line_MHz": 178}, "Te": {"Vzz_1e21_V_per_m2": -55.6, "asymmetry": 0.02}}}, "ground_state": {"method": "r²SCAN+rVV10", "program": "our DFT code", "energy_above_hull_meV_per_atom": 0, "magnetic_order": "none"}, "repeats": [{"of": "a calculation of field gradients", "report": ["Electric field gradients at Au, by VASP in r²SCAN+rVV10, for the crystal at rest. Vzz is the tensor's principal value of largest size, in 10²¹ V/m², and η its asymmetry. C_Q is the size of eQVzz/h, for ¹⁹⁷Au, which has spin 3/2 and Q = +547 mb. Every atom is held where it was in our DFT code's calculation of the field gradients.", "Au: Vzz = +37.7 at right angles to c and η = 0.24, so ¹⁹⁷Au has C_Q = 499 MHz and its NQR line at 252 MHz.", "Vzz at other sites: K +0.07, Te −52.7.", "Spin–orbit coupling is left out, which can move the gradients at and beside Au and Te.", "The number of sites follows from the structure, which the repeat holds, so it isn't checked.", "In our repeats of about 150 crystals, VASP's gradients of over 10²¹ V/m² at Os to Hg differed in size from those of our DFT code by a median 19%, and were the larger four times in five."]}], "notes_on_the_results": {"notes": ["By Löwdin's projections in our DFT code, Au's d orbitals hold 9.58 electrons, and dxy + dx²−y² − (dxz + dyz)/2 − dz² is −0.31, with z along the axis of Vzz. These counts move charge from anions to cations, so they compare only between sites with like neighbours, and to about 0.03 electron. A positive imbalance makes Vzz more positive, but uneven p orbitals, which aren't counted, often outweigh it.", "The gradient at Au is less sure than the known error says. Those of linear gold(I) were 11 to 38% too small, and those of square-planar gold(III) up to 1.9 mm/s off, most of all where the measured one is near zero."]}, "run_times": {"this_property": ["Our DFT code, r²SCAN+rVV10 single point with electric field gradients (8 atoms, 160 k-points): 12 s on 4 vCPUs (Intel Xeon).", "Our DFT code, r²SCAN+rVV10 single point (8 atoms, 160 k-points): 27 s on 4 vCPUs (Intel Xeon).", "Together these used 2.6 vCPU-minutes."]}}